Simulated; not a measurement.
{"formula": "BaLaCuTe2S", "space_group": "Cmcm", "property": "large polarons", "method": {"name": "r²SCAN+rVV10, by Fröhlich's model and Feynman's solution of it, from the band masses, the Born charges and the vibrations at Γ, with the response to a field in r²SCAN", "program": "dft", "known_error": "In our tests on six simple semiconductors and halides, the electrons' coupling lay within 20% of the value that follows from measurements in five (listed by Devreese, arXiv:cond-mat/0004497) and was half of it in CuCl (whose measured phonon we took from memory), and holes, edges of d or f bands and compounds of Pb, Bi or Po weren't tested."}, "notes": ["Spin–orbit coupling is left out. Where an edge is made of the levels of Te, other than s levels, it can change that carrier's mass severalfold, and the other values change with the mass.", "Masses are in electron masses, at the polar phonons' energy from each band edge, and α is the Fröhlich coupling. The model leaves out short-range forces, which can trap a carrier whatever its α.", "Here k is in the reciprocal vectors of the cell that is given.", "The remaining notes are on the crystal's structure and ground state.", "r²SCAN+rVV10 puts Cu's and Ag's filled d levels too high, so such a compound's gap is typically 0.6 to 1.1 eV too narrow, and can close.", "With spin–orbit coupling a gap in r²SCAN+rVV10 is usually too narrow, so it needn't be nearer the real one than the gap without."], "caution": "Some of these results are doubtful; see the notes after them.", "structure": {"cell": {"a": 4.382, "b": 14.683, "c": 10.999}, "sites": [["Ba", "4c", 0, 0.2811, 0.25], ["La", "4a", 0, 0, 0], ["Cu", "4c", 0, 0.5289, 0.25], ["Te", "8f", 0, 0.3527, 0.5702], ["S", "4c", 0, 0.9428, 0.25]], "relaxed_in": "r²SCAN+rVV10", "starting_structure": "a calculated one from the Open Quantum Materials Database"}, "values": {"electron_frohlich_coupling": null, "electron_polaron_binding_meV": null, "electron_polaron_mass_m_e": null, "hole_frohlich_coupling": null, "hole_polaron_binding_meV": null, "hole_polaron_mass_m_e": null, "mean_longitudinal_polar_phonon_meV": null}, "ground_state": {"method": "r²SCAN+rVV10", "program": "dft", "energy_above_hull_meV_per_atom": 43, "magnetic_order": "none"}, "notes_on_the_results": {"notes": ["A vibration at Γ is imaginary, at 34i cm⁻¹, so the crystal would distort. That vibration's kinetic energy is 89% Cu.", "ε∞ is 7.61. What follows is for the undistorted crystal, and leaves out any vibration that stays imaginary with the long wave's own field. By the others, 1/ε∞ − 1/ε₀, as a mean over directions, is 0.0615. The longitudinal polar modes that screen most lie between 12 and 33 meV. Of all this, only ε∞ counts as a value.", "Electrons, at the zone-boundary point k = (0, 1, 0): the conductivity mass is 0.49, and α uses ⟨√m⟩² = 0.52. Summed over the polar modes, α is 1.11, and with a mean phonon of 22 meV the length √(ħ/2mω) is 18.2 Å. The polaron is bound by 25.0 meV, and its mass is 0.61. None of these numbers for the electrons counts as a value, since the crystal would distort.", "Holes, at Γ: the conductivity mass is 0.53, and α uses ⟨√m⟩² = 0.68. Summed over the polar modes, α is 1.27, and with a mean phonon of 22 meV the length √(ħ/2mω) is 15.9 Å. The polaron is bound by 28.8 meV, and its mass is 0.74. With the band's anisotropy, the coupling is taken to add to the polaron's mass as α = 1.77 would in a round band. By direction and band, the masses run from about 0.23 to 3.6 or more, so one mass stands for them only roughly. None of these numbers for the holes counts as a value, since the crystal would distort.", "With so narrow a calculated gap, ε∞ and a light band's mass can be far off, and the polarons' values with them."]}, "run_times": {"this_property": ["r²SCAN+rVV10 finite-difference Γ-point phonons with their ground state, 2 runs (12 atoms): 1.7 min (80 k-points) and 5.1 min (288 k-points) on 16 vCPUs (AMD EPYC).", "r²SCAN DFPT permittivity and Born charges with their ground state (12 atoms, 80 k-points, further k-points of its own for the field's response): 66 s on 16 vCPUs (AMD EPYC).", "r²SCAN+rVV10 single point with band energies, 2 runs (12 atoms, 80 k-points, bands at 56 k-points): 11 to 14 s each on 16 vCPUs (AMD EPYC).", "Together these used 2.2 vCPU-hours."]}}